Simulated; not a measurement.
{"formula": "ThPaPu2As4", "space_group": "P2/m", "property": "magnetic ground state among collinear orders", "method": {"name": "r²SCAN+rVV10", "program": "dft", "known_error": "On compounds of Ce, Yb and the actinides in our tests, it told rightly whether a magnet has a net moment or is an antiferromagnet in 29 of 41, and gave moments to 30 of 43 that have no magnetic order."}, "notes": ["The moments are spins alone, and a site's is that within a sphere whose radius is about 0.4 of its atom's shortest bond.", "A label such as Pu1 counts that element's sites, in the structure's order.", "The values with spin–orbit coupling rest on a further run, with no atom moved and the spins started along c. All the others leave it out. A small change in an actinide's spin doesn't show that the coupling matters little.", "Few compounds of Pa have been made, so a missing competing phase is likelier than usual.", "A partly filled 5f shell has several states in r²SCAN, and a calculation can end in one that is up to 0.1 eV per atom above the lowest, with another gap and another ranking of the magnetic orders. In our tests, r²SCAN's volumes for metals with moments on plutonium ran from 6% too small to 10% too large.", "The moments on plutonium are the spins alone, without the orbital moment, which opposes the spin and is usually as large or larger. The real moments on plutonium, and their order, may be quite different, and in many such metals they vanish. With five 5f electrons plutonium's real moment is about 1 μB at most, and with six it is zero, so a larger spin here doesn't mean a larger real moment.", "DFT can miss strong correlation in the 5f bands of protactinium and plutonium, so the real states at the Fermi level may be quite different.", "r²SCAN+rVV10 can give a metal moments that are too large, or that the real one lacks, and can choose the wrong order."], "caution": "Some of these results are doubtful; see the notes after them.", "values": {"magnetic_order": "antiferromagnetic", "kind_of_order_is_decided_in_this_method": true, "net_moment_μB_per_formula_unit": 0.0, "site_moments_μB": {"Pu1": [4.98, -4.98], "Pu2": [4.87, -4.87], "As1": [0.05, -0.05], "As2": [0.06, -0.06]}, "with_spin_orbit": {"sizes_of_spin_moments_μB": {"Pu": {"from": 4.64, "to": 4.74}}}, "without_it_on_the_same_k_points": {"sizes_of_spin_moments_μB": {"Pu": {"from": 4.88, "to": 4.99}}}, "list_of_orders": [{"order": "the ground state's order (spins opposed in none of the Pu1–Pu1 pairs at 4.15 Å, none of the Pu1–Pu2 pairs at 4.16 Å, none of the Pu1–Pu1 pairs at 7.20 Å and all at 7.22 Å)", "energy_meV_per_magnetic_atom": -7.3}, {"order": "spins opposed in none of the Pu1–Pu1 pairs at 4.15 Å, none of the Pu1–Pu2 pairs at 4.16 Å, none of the Pu1–Pu1 pairs at 7.20 Å and half at 7.22 Å", "energy_meV_per_magnetic_atom": -5.3}, {"order": "parallel spins", "energy_meV_per_magnetic_atom": 0}, {"order": "spins opposed in all of the Pu1–Pu1 pairs at 4.15 Å, half of the Pu1–Pu2 pairs at 4.16 Å, all of the Pu1–Pu1 pairs at 7.20 Å and all at 7.22 Å", "energy_meV_per_magnetic_atom": 37}]}, "structure": {"cell": {"a": 7.201, "b": 4.157, "c": 7.203, "beta": 109.41}, "sites": [["Th", "1a", 0, 0, 0], ["Pa", "1f", 0, 0.5, 0.5], ["Pu", "1e", 0.5, 0.5, 0], ["Pu", "1g", 0.5, 0, 0.5], ["As", "2m", 0.2452, 0, 0.7414], ["As", "2n", 0.2497, 0.5, 0.2573]], "relaxed_in": "r²SCAN+rVV10", "starting_structure": "a calculated one from the Alexandria database"}, "ground_state": {"method": "r²SCAN+rVV10", "program": "dft", "energy_above_hull_meV_per_atom": 10}, "notes_on_the_results": {"notes": ["By their coarse meshes of k-points, the list's energies can be several meV off.", "Spins are parallel out to 4.16 Å, and opposed in half of the Pu1–Pu1 pairs at 7.20 Å and in half of the Pu2–Pu2 pairs at 7.20 Å. The spins form alternating (100) layers, 6.8 Å apart.", "This is the lowest state found from 14 collinear starts. The list's distances and energies, per Pu, are from rougher runs with fewer k-points, on the structure relaxed from parallel spins. With the two compared states relaxed and with the full k-points, this state lies 6.6 meV per Pu below parallel spins. The list leaves out further states, from +17.1 up."]}}